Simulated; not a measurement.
{"formula": "AgPdO(PO4)", "space_group": "P-1", "property": "electric field gradients and quadrupole couplings", "method": {"name": "r²SCAN", "program": "dft", "known_error": "In our tests on 74 crystals, none a known magnet or with a U, 83 quadrupole couplings lay typically 10% from the measured ones, but small ones can be far off, and in four salts with nearly degenerate d orbitals Fe's Mössbauer splittings were mostly 1.6 to 3 times too large."}, "notes": ["The gradients are for atoms at rest. Vzz is the tensor's principal value of largest size. A coupling is the size of eQVzz/h, for the isotope's tabulated quadrupole moment Q (Stone, IAEA, INDC(NDS)-0833, 2021). A site's number counts its element's sites in the structure's order.", "The gradients are those of the magnetic state, whose order, uneven filling of the orbitals or slight distortion can give a site a gradient or an asymmetry that the structure's symmetry forbids. Where it makes a site's atoms differ, the largest is given. An NQR line leaves out the hyperfine field of that order, which would split it.", "The remaining notes are on the crystal's structure and ground state.", "r²SCAN can choose the wrong magnetic order, or give one to a crystal that really has none."], "caution": "Some of these results are doubtful; see the notes after them.", "values": {"sites": {"Ag": {"Vzz_1e21_V_per_m2": -6.21, "asymmetry": 0.91}, "Pd1": {"Vzz_1e21_V_per_m2": null}, "Pd2": {"Vzz_1e21_V_per_m2": null}, "P": {"Vzz_1e21_V_per_m2": -1.76, "asymmetry": 0.29}, "O1": {"Vzz_1e21_V_per_m2": 10.7, "asymmetry": 0.91, "Vzz_axis": "at 32° to its shortest bond (to P)", "isotope": "17O", "quadrupole_coupling_size_MHz": 6.61, "highest_NQR_line_MHz": 1.77}, "O2": {"Vzz_1e21_V_per_m2": 8.58, "asymmetry": 0.88, "Vzz_axis": "at 31° to its shortest bond (to Pd)", "isotope": "17O", "quadrupole_coupling_size_MHz": 5.31, "highest_NQR_line_MHz": 1.43}, "O3": {"Vzz_1e21_V_per_m2": 9.0, "asymmetry": 0.37, "Vzz_axis": "towards a neighbouring P", "isotope": "17O", "quadrupole_coupling_size_MHz": 5.57, "highest_NQR_line_MHz": 1.63}, "O4": {"Vzz_1e21_V_per_m2": 10.5, "asymmetry": 0.53, "Vzz_axis": "at 22° to its shortest bond (to P)", "isotope": "17O", "quadrupole_coupling_size_MHz": 6.48, "highest_NQR_line_MHz": 1.85}, "O5": {"Vzz_1e21_V_per_m2": 12.7, "asymmetry": 0.55, "Vzz_axis": "at 26° to its shortest bond (to P)", "isotope": "17O", "quadrupole_coupling_size_MHz": 7.85, "highest_NQR_line_MHz": 2.24}}}, "structure": {"cell": {"a": 5.337, "b": 5.7, "c": 7.068, "alpha": 105.01, "beta": 105.74, "gamma": 103.17}, "sites": [["Ag", "2i", 0.3351, 0.6615, 0.2672], ["Pd", "1a", 0, 0, 0], ["Pd", "1b", 0, 0, 0.5], ["P", "2i", 0.3239, 0.6989, 0.7619], ["O", "2i", 0.1035, 0.6916, 0.871], ["O", "2i", 0.1202, 0.9361, 0.2655], ["O", "2i", 0.2633, 0.4266, 0.6145], ["O", "2i", 0.3219, 0.8918, 0.6453], ["O", "2i", 0.3878, 0.2295, 0.0675]], "relaxed_in": "r²SCAN", "starting_structure": "a calculated one from the Alexandria database"}, "ground_state": {"method": "r²SCAN", "program": "dft", "energy_above_hull_meV_per_atom": 44, "magnetic_order": "antiferromagnetic"}, "notes_on_the_results": {"notes": ["In 10²¹ V/m², Vzz comes out as −12.4 (asymmetry 0.23) at Pd1 and +5.68 (asymmetry 0.92) at Pd2. That isn't given as a value, since it's what is left of large parts that cancel, on which our codes have disagreed.", "By Löwdin's projections, O1's p orbital along the axis of Vzz holds 1.49 electrons, and the two across it 1.76 each on average; O4's p orbital along the axis of Vzz holds 1.52 electrons, and the two across it 1.77 each on average; O5's p orbital along the axis of Vzz holds 1.48 electrons, and the two across it 1.78 each on average. These counts move charge from anions to cations, so they compare only between sites with like neighbours, and to about 0.03 electron. In our tests such counts followed large changes of a gradient, but not always those of about 10%.", "Where the asymmetry is near 1, Vzz's sign and axis say little.", "The remaining notes are on the crystal's structure and ground state.", "The crystal's relaxation began in space group C2/c with 16 atoms in the primitive cell, and didn't keep that symmetry.", "Without a U, the gap in r²SCAN of a compound with moments on an open d shell can be several times too narrow."]}, "run_times": {"this_property": ["r²SCAN single point with electric field gradients (32 atoms, 384 k-points, spin-polarised): 4.2 min on 16 vCPUs (AMD EPYC).", "r²SCAN single point (32 atoms, 384 k-points, spin-polarised): 5.9 min on 16 vCPUs (AMD EPYC).", "Together these used 2.7 vCPU-hours."]}}